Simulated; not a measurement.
{"property": "formation energy and charge levels of a defect in a 2D semiconductor or insulator", "host": "monolayer GaS (GaSe type)", "formula": "GaS", "defect": "Ge on a site of Ga", "symbol": "Ge_Ga", "series": ["Atoms on a site of Ga, in monolayer GaS, with what is put in changing", "Monolayers with Ge on the site of a cation, with the host changing"], "method": "Plane-wave PAW DFT in our DFT code, on a free-standing monolayer that repeats only in its plane, with no symmetry and no vibrations. r²SCAN+rVV10 made 58 rough relaxations in a cell of 48 sites at one k-point, from different sites, remade bonds, random moves and net spins, and from the lowest neutral shapes among 120 relaxations in the learned potential PET-MAD and in another. r²SCAN+rVV10 relaxed the lowest few at each charge in the main cell of 144 sites at Γ, and HSE06, which has no dispersion here, relaxed the lowest few of those, and each charge's shape at the next. r²SCAN+rVV10 also tried HSE06's lowest. rev-vdW-DF2 relaxed only r²SCAN+rVV10's lowest, or failing that HSE06's. Each of these three functionals has its own lattice, which is held. Forces were brought under 0.025 eV/Å. The charges from −2 to +2 were tried. The screened hybrid is a single point on HSE06's structure. It is r²SCAN with a share of exact exchange that follows the sheet's calculated screening, from 15% at short range to 100% at long range. Spin–orbit coupling is only in the values that name it, which are single points with any moment along the normal. Each listed charge's lowest state in the main cell was tested by our DFT code's search for lower electronic states. A charged cell is corrected to a lone defect by our own form of the dielectric-slab correction (after Komsa and others, Phys. Rev. X 4, 031044), with r²SCAN+rVV10's static polarisabilities and the far atoms' potentials.", "lab_check_and_known_error": "This kind missed its lab check for levels, sites and ionisation energies, and passed it for the type of doping. The levels were measured by tunnelling in Mo and W dichalcogenides on substrates, while these sheets are free, and are themselves uncertain by 0.1 to 0.35 eV. With spin–orbit shifts added, HSE06's one-electron levels missed 21 measured depths by 0.30 eV on average (14% of the gap, against a mark of 10%), mostly by being shallower, and ordered 87% of clearly different pairs rightly. Its charge transition levels missed 12 by 0.29 eV (15%), the screened hybrid's by 0.27 (14%), and both ordered only 55% rightly. HSE06 had the measured type of doping in 24 of 26 cases, and the site, shape or spin in 10 of 14, some of them measured on thicker crystals, and two hosts' ionisation energies missed by 3% on average. Before doubtful measurements were set aside those were 25 of 29, 10 of 15 and, for three hosts, 6%. No formation energy was checked against a measurement. In r²SCAN+rVV10, and mostly in Mo and W dichalcogenides, a cell about twice as large moved formation energies and levels by 0.02 eV on average (under 1% of the mean energy or gap), though a shallow carrier's can move by 0.2. In that functional VASP repeated 49 formation energies to 0.02 eV on average (0.7% of their mean size), and 99 levels to under 0.01 eV (0.3% of the gap). In 59 cases from across this kind, a search with three times the starts found an HSE06 state that was over 0.1 eV lower (4% of a typical gap) at 10 of 195 charges, by up to 0.85 eV, though at none in a Mo or W dichalcogenide.", "definitions": "A defect counts as named while its guests stay near their sites and no other atom leaves its own by most of a bond. Other defects of the same atoms, such as swaps, weren't searched in full. Charge transition levels are thermodynamic, between the lowest shapes and spins found at each charge, and include the weakly screened energy of charging a sheet in vacuum. Of the band gaps, only the screened hybrid's and G₀W₀'s have that energy too, so a level just beyond another method's edge (a negative depth) can be inside a free sheet's gap. The screened hybrid's depths can be a few tenths of an eV too large, as its gap is mostly wider than G₀W₀'s and lacks spin–orbit coupling. A substrate or a dielectric would narrow the gap, and make donors and acceptors shallower. A carrier spreads over the cell if its mean weight on the outer half of the atoms is over 60% of that on all. A charge that is only such a carrier isn't counted, and a method that doesn't hold a charge has no value for its levels. A defect that is positive at mid-gap acts as a donor, and one that is negative as an acceptor, while a neutral one may still be a deep trap. There two charges are given where a level lies within 0.1 eV, and a neutral defect's spread carrier counts as given up. The screening length is 2π times the in-plane polarisability. One-electron levels are Kohn–Sham eigenvalues above that method's valence band, aligned by the far atoms with no charge correction. They're among the ten bands on either side of the last filled one, less those that spread over the cell. Without spin or spin–orbit coupling each holds two electrons. HSE06's solid reservoirs have r²SCAN+rVV10's cells, which are scaled to its own minimum unless they hold layers, chains or molecules. In a limit that is rich in one of the host's elements, the monolayer sets the other's, and no further compound is considered. A method in which the monolayer is unstable against its elements has no such limits. Heights count from the bent sheet, and nearest atoms are in Å from the defect's middle, with z along the normal. Moments are Hirshfeld's. A small v is a vacancy.", "notes": ["At the charge +2, r²SCAN+rVV10 didn't hold a further hole at the defect.", "In r²SCAN+rVV10 the level to the charge -2 lies well inside the conduction band, and isn't listed."], "host_values": {"lattice_constants_Å": {"HSE06": [3.598], "r²SCAN+rVV10": [3.577], "rev-vdW-DF2": [3.61]}, "bonds_in_HSE06_Å": {"Ga–S": [2.33], "Ga–Ga": [2.46]}, "band_gap_eV": {"HSE06": 3.24, "screened hybrid": 4.29, "r²SCAN+rVV10": 2.81, "rev-vdW-DF2": 2.43, "r²SCAN+rVV10 with spin–orbit coupling": 2.8, "G₀W₀ from r²SCAN, on HSE06's structure": 4.25}, "valence_band_from_the_vacuum_eV": {"HSE06": -6.78, "screened hybrid": -7.34, "r²SCAN+rVV10": -6.49, "rev-vdW-DF2": -6.45, "r²SCAN+rVV10 with spin–orbit coupling": -6.49}, "static_screening_length_in_r²SCAN+rVV10_Å": 32.8, "carriers_trapped_by_the_perfect_sheet": {"about": "In the same cells and methods, the sheet with no defect was searched for a pair of holes or of electrons that traps itself, from joined atoms and broken bonds, and in HSE06 for a single carrier, from a few distortions. A positive depth means that they are lower trapped than in the band, and a negative one that the state is metastable. No barrier to trapping was calculated, and none of this was checked against a measurement.", "states": [{"carriers": "two electrons", "structure_in_HSE06": "Of the host's atoms, these have drawn together: Ga–Ga from 4.36 to 2.71 Å. Of the host's atoms, these have drawn apart: Ga–S from 2.33 to 3.26 Å and Ga–S from 2.33 to 3.27 Å.", "transition": "(0/-2)", "below_the_conduction_band_eV": {"HSE06": -0.64, "screened hybrid": -0.13, "r²SCAN+rVV10": -0.77}}, {"carriers": "a hole", "structure_in_HSE06": "No bond is made or broken. The largest moment is 0.12 μB, on Ga.", "transition": "(+1/0)", "above_the_valence_band_eV": {"HSE06": -0.27, "screened hybrid": 0.25}}, {"carriers": "two holes", "structure_in_HSE06": "Of the host's atoms, these have drawn apart: Ga–Ga from 2.46 to 4.32 Å.", "transition": "(+2/0)", "above_the_valence_band_eV": {"HSE06": -0.43, "screened hybrid": 0.01, "r²SCAN+rVV10": -0.83}}]}, "formation_energy_eV_per_formula_unit": {"HSE06": -1.55, "r²SCAN+rVV10": -1.46, "rev-vdW-DF2": -1.28}}, "formation_energy_when_neutral_eV": {"from diamond-structure Ge and solid Ga (Cmce)": {"HSE06": 2.26, "r²SCAN+rVV10": 2.2, "rev-vdW-DF2": 1.87}, "on the two limits": "They are lower bounds, since a guest's own compounds with the host's elements may form first, which can raise them by several eV.", "Ga-rich, with Ge from diamond-structure Ge": {"HSE06": 2.26, "r²SCAN+rVV10": 2.2, "rev-vdW-DF2": 1.87}, "S-rich, with Ge from diamond-structure Ge": {"HSE06": 0.71, "r²SCAN+rVV10": 0.74, "rev-vdW-DF2": 0.59}}, "charge_with_the_Fermi_level_at_mid_gap": {"HSE06": "+1", "screened hybrid": "+1", "r²SCAN+rVV10": "+1", "rev-vdW-DF2": "+1"}, "charges_stable_within_the_gap": {"HSE06": [1, 0, -1], "screened hybrid": [1, 0, -1]}, "charge_transition_levels": [{"transition": "(+1/0)", "from_the_vacuum_eV": {"HSE06": -4.6, "screened hybrid": -4.66, "r²SCAN+rVV10": -4.68, "rev-vdW-DF2": -4.94, "r²SCAN+rVV10 with spin–orbit coupling": -4.68}, "above_the_valence_band_eV": {"HSE06": 2.17, "screened hybrid": 2.67, "r²SCAN+rVV10": 1.81, "rev-vdW-DF2": 1.5, "r²SCAN+rVV10 with spin–orbit coupling": 1.81}, "below_the_conduction_band_eV": {"HSE06": 1.07, "screened hybrid": 1.62, "r²SCAN+rVV10": 0.99, "rev-vdW-DF2": 0.93, "r²SCAN+rVV10 with spin–orbit coupling": 0.99}}, {"transition": "(0/-1)", "from_the_vacuum_eV": {"HSE06": -4.28, "screened hybrid": -4.32, "r²SCAN+rVV10": -4.26, "rev-vdW-DF2": -4.4, "r²SCAN+rVV10 with spin–orbit coupling": -4.26}, "above_the_valence_band_eV": {"HSE06": 2.5, "screened hybrid": 3.01, "r²SCAN+rVV10": 2.24, "rev-vdW-DF2": 2.05, "r²SCAN+rVV10 with spin–orbit coupling": 2.23}, "below_the_conduction_band_eV": {"HSE06": 0.74, "screened hybrid": 1.28, "r²SCAN+rVV10": 0.57, "rev-vdW-DF2": 0.38, "r²SCAN+rVV10 with spin–orbit coupling": 0.57}}], "agreement_of_the_methods": "HSE06, r²SCAN+rVV10 and rev-vdW-DF2 agree on the sign of the formation energy from the elements, and span 0.39 eV, or 17% of the largest. HSE06, screened hybrid, r²SCAN+rVV10 and rev-vdW-DF2 agree on its charge at mid-gap. From the vacuum, the 4 functionals' (+1/0) levels span 0.34 eV, or 11% of HSE06's gap. From the vacuum, the 4 functionals' (0/-1) levels span 0.14 eV, or 4% of HSE06's gap.", "states": [{"charge": 1, "method": "HSE06", "net_spin_μB": 0, "structure": "One Ge lies 0.05 Å inwards from a site of Ga, with 3 S at 2.28 Å and 1 Ga at 2.52 Å.", "Bader_charges_e": ["Ge +0.91"], "one_electron_levels_in_the_gap_eV": {"HSE06": ["3.03: empty, 47% on S, 42% on Ga, 11% on Ge", "3.07 (×2): empty, 53% on Ga, 39% on S, 8% on Ge"], "r²SCAN+rVV10 with spin–orbit coupling": ["2.53 (×2): empty", "2.61 (×4): empty"]}, "charge_correction_eV": 0.78, "nearest_atoms": ["Ge 0.00 0.00 1.14", "S 0.00 2.02 2.21", "S -1.75 -1.01 2.21", "S 1.75 -1.01 2.21", "Ga 0.00 0.00 -1.38"]}, {"charge": 0, "method": "HSE06", "net_spin_μB": 1, "structure": "One Ge lies 0.09 Å sideways from a site of Ga, with 3 S at 2.33 (×2) and 2.57 Å and 1 Ga at 2.55 Å.", "largest_moments_μB": ["S 0.24", "Ge 0.22", "Ga 0.16", "S 0.07", "S 0.07"], "Bader_charges_e": ["Ge +0.73"], "one_electron_levels_in_the_gap_eV": {"HSE06": ["1.80: up, filled, 49% on S, 28% on Ga, 23% on Ge", "2.82: down, empty, 49% on S, 32% on Ga, 19% on Ge"], "r²SCAN+rVV10 with spin–orbit coupling": ["1.65: filled", "2.33: empty", "2.72: empty"]}, "nearest_atoms": ["Ge 0.00 0.00 1.18", "S 0.10 2.08 2.22", "S 1.85 -0.95 2.23", "Ga 0.24 0.15 -1.36", "S -1.88 -1.07 2.56", "Ga -1.77 -3.04 1.34", "Ga -3.53 0.00 1.34", "Ga 1.86 -3.07 1.20", "Ga 1.88 3.15 1.14", "Ga -1.74 3.15 1.20", "Ga 3.67 0.07 1.14"]}, {"charge": -1, "method": "HSE06", "net_spin_μB": 0, "structure": "One Ge lies 0.52 Å inwards and 1.11 Å sideways from a site of Ga, with 2 S at 2.35 Å and 3 Ga at 2.41 and 2.84 (×2) Å. From it, that site's other neighbours are 1 S at 3.62 Å.", "Bader_charges_e": ["Ge +0.39"], "one_electron_levels_in_the_gap_eV": {"HSE06": ["0.07: filled, 64% on S, 36% on Ga", "0.19: filled, 67% on S, 32% on Ga", "1.29: filled, 39% on S, 33% on Ga, 28% on Ge"], "r²SCAN+rVV10 with spin–orbit coupling": ["0.06 (×2): filled", "0.21 (×2): filled", "1.20 (×2): filled"]}, "charge_correction_eV": 0.77, "nearest_atoms": ["Ge 0.00 -0.55 0.71", "S -1.78 -0.49 2.24", "S 1.78 -0.49 2.24", "S 0.00 2.67 2.36", "Ga 0.00 0.70 -1.36", "Ga -1.84 -2.64 1.28", "Ga 1.84 -2.64 1.28", "Ga 1.79 -2.56 -1.17", "Ga -1.79 -2.56 -1.17", "S 0.00 -3.66 2.33", "S 1.82 -0.50 -2.30", "S -1.82 -0.50 -2.30", "Ga 1.70 3.64 1.28", "Ga -1.70 3.64 1.28", "Ga 3.57 0.57 1.21", "Ga -3.57 0.57 1.21"], "next_states_found": [{"higher_by_eV": {"HSE06": 0.04}, "net_spin_μB": 0, "structure": "One Ge lies 0.10 Å inwards and 0.17 Å sideways from a site of Ga, with 2 S at 2.39 Å and 1 Ga at 2.52 Å. From it, that site's other neighbours are 1 S at 3.03 Å. The sheet bends by 0.2 Å across the cell."}]}], "run_times": ["r²SCAN+rVV10 single point in our DFT code (48 atoms): 14 s on 4 vCPUs (AMD EPYC).", "r²SCAN+rVV10 rough relaxations of the search, up to eight in turn, in our DFT code, 15 runs (48 atoms): 59 to 1,620 s each on 4 vCPUs (AMD EPYC, Intel Xeon).", "relaxations with a learned potential, and not DFT (48 atoms): 9 s on one shared H100.", "relaxations with the learned potential PET-MAD, and not DFT (48 atoms): 81 s on 16 vCPUs (AMD EPYC).", "r²SCAN+rVV10 single point in our DFT code, 5 runs (144 atoms): 37 to 110 s each on 16 vCPUs (AMD EPYC).", "r²SCAN+rVV10 relaxation in our DFT code, 8 runs (144 atoms): 103 to 564 s each on 16 vCPUs (AMD EPYC, Intel Xeon).", "HSE06 single point in our DFT code (144 atoms): 14 s on one H200.", "HSE06 relaxation in our DFT code, 4 runs (144 atoms): 10 to 21 s each on one H200.", "HSE06 relaxation in our DFT code, 4 runs (144 atoms): 308 to 966 s each on 16 vCPUs (Intel Xeon).", "HSE06 search for a lower electronic state in our DFT code, 3 runs (144 atoms): 32 to 33 s each on one H200.", "r²SCAN+rVV10 search for a lower electronic state in our DFT code, 4 runs (144 atoms): 110 to 286 s each on 16 vCPUs (AMD EPYC, Intel Xeon).", "screened hybrid single point in our DFT code (144 atoms): 35 s on one H200.", "screened hybrid single point with a search for a lower electronic state in our DFT code, 3 runs (144 atoms): 37 to 86 s each on one H200.", "rev-vdW-DF2 single point in our DFT code (144 atoms): 43 s on 16 vCPUs (AMD EPYC).", "rev-vdW-DF2 relaxation with a search for a lower electronic state in our DFT code, 3 runs (144 atoms): 60 to 603 s each on 16 vCPUs (AMD EPYC, Intel Xeon).", "r²SCAN+rVV10 spin–orbit single point in our DFT code (144 atoms): 12 s on one H200.", "r²SCAN+rVV10 spin–orbit single point with a search for a lower electronic state in our DFT code, 3 runs (144 atoms): 12 to 34 s each on one H200.", "HSE06 search for a lower electronic state in our DFT code (144 atoms): 1,435 s on 16 vCPUs (AMD EPYC)."]}